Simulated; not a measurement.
{"formula": "Ni3Sb", "space_group": "Pmmn", "property": "Bader charges", "method": {"name": "r²SCAN, with Bader's analysis of the density", "program": "our DFT code", "known_error": "In our tests on over 100 crystals, our DFT code's and VASP's mean charges of an element differed by 0.01 e in the median, and by about 0.3 e at most, in perchlorates, where our DFT code's match a calculation with all the electrons."}, "notes": ["A Bader charge is not an oxidation state: in a salt it's usually smaller, and in an alloy it also counts how the atoms share the space.", "Our own script averages the atoms' charges, and gives any maximum of the density on a bond between two like atoms of a non-metal or metalloid to those atoms.", "Electrons between the atoms, as in an electride, count as an atom's unless the density has a maximum there.", "The values leave out spin–orbit coupling.", "The remaining notes are on the crystal's structure and ground state.", "A real form can lie above another if it is made at high pressure or temperature. DFT can also misrank two forms, as r²SCAN puts rutile above anatase, and hcp Co above bcc."], "caution": "The crystal's structure or ground state is in some doubt; see the notes after the results.", "structure": {"origin_choice": 2, "cell": {"a": 4.244, "b": 5.274, "c": 4.479}, "sites": [["Ni", "2a", 0.25, 0.25, 0.1844], ["Ni", "4e", 0.25, 0.0005, 0.6727], ["Sb", "2b", 0.25, 0.75, 0.1787]], "relaxed_in": "r²SCAN", "starting_structure": "a measured one from the Crystallography Open Database"}, "values": {"mean_charges_e": {"Ni": -0.1, "Sb": 0.29}, "mean_basin_volumes_Å3": {"Ni": 11.2, "Sb": 16.4}}, "ground_state": {"method": "r²SCAN", "program": "our DFT code", "energy_above_hull_meV_per_atom": 27, "magnetic_order": "none"}, "notes_on_the_results": {"notes": ["The remaining notes are on the crystal's structure and ground state.", "Another structure of this formula, one built by analogy with a form of Pt₃Sb, in space group I4/mmm, lies 7 meV per atom below the crystal."]}, "run_times": {"this_property": ["Our DFT code, r²SCAN single point with Bader charges (8 atoms, 882 k-points): 42 s on 4 vCPUs (AMD EPYC)."]}}